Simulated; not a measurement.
{"series": "on α-cristobalite SiO₂(101) with 4.9 single silanols per nm²: a precursor of V binds at O–H and loses Cl as HCl", "what_changes": "the rest of the precursor", "about": "These values are gathered from the members' own records, and the series may have further members that aren't given here. A pair of members is compared in the methods that have both. The methods disagree on it if two put it in opposite orders, each by more than any stated margin, and it's otherwise too close to tell if one is within that margin. Signs are counted likewise. A percentage is null where the mean size is within the margin. Agreement between methods doesn't show that they're right.", "quantities": [{"quantity": "the barrier from the lowest earlier minimum on the surface to the saddle, in eV", "methods_and_checks": ["Plane-wave PAW DFT on slabs in the DFT code, with no zero-point terms. A learned potential proposed the structures, r²SCAN+rVV10 converged them, and any other method is a single point on those. This sort of step missed our check against measurements. Against 4 measured apparent activation energies, of silanes with silica's OH and of water with Al–CH₃, with zero-point terms added, r²SCAN+rVV10 was off by 0.27 eV on average (31% of their mean size), and too low in 2. On the same structures the error was 0.26 eV (30%) in HSE06-D3(BJ), 0.28 eV (33%) in rev-vdW-DF2, 0.48 eV (56%) in RPBE. Of 5 differences over 0.3 eV between those cases, r²SCAN+rVV10 had the right sign in 3, and was off by 0.45 eV (55%) on average. One reference was measured in supercritical CO₂, and one is our slope through two measured rates. No barrier of a metal precursor, or on a nitride, was checked. As a rough test of energies, one molecule's ligand exchanges in r²SCAN+rVV10 released this share of a whole cycle's measured heat, which includes the film's condensation: 72% for Al₂O₃. RPBE has no dispersion term, so can put a state that dispersion binds, as it does a large adsorbed molecule, far too high. The methods' agreement is therefore also counted without it. A value “on a cluster” is a hybrid's on the slab, corrected to the named method on a cluster that is cut from it, and so isn't independent of that hybrid's."], "members": [{"member": "VCl₄", "r²SCAN+rVV10": 0.63, "CCSD(T) on a cluster": 0.73, "HSE06-D3(BJ)": 0.62, "rev-vdW-DF2": 0.6, "RPBE": 0.7, "ωB97M-V on a cluster": 0.73}, {"member": "VOCl₃", "r²SCAN+rVV10": 0.58, "HSE06-D3(BJ)": 0.53, "rev-vdW-DF2": 0.52, "RPBE": 0.46, "ωB97M-V": 0.62}], "agreement": {"margin": 0.03, "all methods but CCSD(T) on a cluster and RPBE and ωB97M-V on a cluster": {"on_each_member's_sign": {"agree": 2, "disagree": 0}, "on_each_pair's_order": {"agree": 1, "disagree": 0}}, "all methods": {"on_each_member's_sign": {"agree": 2, "disagree": 0}, "on_each_pair's_order": {"agree": 1, "disagree": 0}}, "HSE06-D3(BJ) against r²SCAN+rVV10": {"on_each_member's_sign": {"agree": 2, "disagree": 0}, "on_each_pair's_order": {"agree": 1, "disagree": 0}, "mean_difference": -0.03, "mean_absolute_difference_as_percent_of_the_mean_size": 5.0, "mean_absolute_difference_in_changes_between_members_as_percent_of_their_mean_size": 80.0}, "rev-vdW-DF2 against r²SCAN+rVV10": {"on_each_member's_sign": {"agree": 2, "disagree": 0}, "on_each_pair's_order": {"agree": 1, "disagree": 0}, "mean_difference": -0.045, "mean_absolute_difference_as_percent_of_the_mean_size": 7.4, "mean_absolute_difference_in_changes_between_members_as_percent_of_their_mean_size": 60.0}, "RPBE against r²SCAN+rVV10": {"on_each_member's_sign": {"agree": 2, "disagree": 0}, "on_each_pair's_order": {"agree": 1, "disagree": 0}, "mean_difference": -0.025, "mean_absolute_difference_as_percent_of_the_mean_size": 15.7, "mean_absolute_difference_in_changes_between_members_as_percent_of_their_mean_size": 380.0}}}, {"quantity": "the largest rise on the whole way from the reactants to the products, any desorption included, in eV", "methods_and_checks": ["Plane-wave PAW DFT on slabs in the DFT code, with no zero-point terms. A learned potential proposed the structures, r²SCAN+rVV10 converged them, and any other method is a single point on those. This sort of step missed our check against measurements. Against 4 measured apparent activation energies, of silanes with silica's OH and of water with Al–CH₃, with zero-point terms added, r²SCAN+rVV10 was off by 0.27 eV on average (31% of their mean size), and too low in 2. On the same structures the error was 0.26 eV (30%) in HSE06-D3(BJ), 0.28 eV (33%) in rev-vdW-DF2, 0.48 eV (56%) in RPBE. Of 5 differences over 0.3 eV between those cases, r²SCAN+rVV10 had the right sign in 3, and was off by 0.45 eV (55%) on average. One reference was measured in supercritical CO₂, and one is our slope through two measured rates. No barrier of a metal precursor, or on a nitride, was checked. As a rough test of energies, one molecule's ligand exchanges in r²SCAN+rVV10 released this share of a whole cycle's measured heat, which includes the film's condensation: 72% for Al₂O₃. RPBE has no dispersion term, so can put a state that dispersion binds, as it does a large adsorbed molecule, far too high. The methods' agreement is therefore also counted without it. A value “on a cluster” is a hybrid's on the slab, corrected to the named method on a cluster that is cut from it, and so isn't independent of that hybrid's."], "members": [{"member": "VCl₄", "r²SCAN+rVV10": 0.65, "CCSD(T) on a cluster": 0.73, "HSE06-D3(BJ)": 0.62, "rev-vdW-DF2": 0.6, "RPBE": 0.94, "ωB97M-V on a cluster": 0.73}, {"member": "VOCl₃", "r²SCAN+rVV10": 0.58, "HSE06-D3(BJ)": 0.53, "rev-vdW-DF2": 0.52, "RPBE": 0.89, "ωB97M-V": 0.62}], "agreement": {"margin": 0.03, "all methods but CCSD(T) on a cluster and RPBE and ωB97M-V on a cluster": {"on_each_member's_sign": {"agree": 2, "disagree": 0}, "on_each_pair's_order": {"agree": 1, "disagree": 0}}, "all methods": {"on_each_member's_sign": {"agree": 2, "disagree": 0}, "on_each_pair's_order": {"agree": 1, "disagree": 0}}, "HSE06-D3(BJ) against r²SCAN+rVV10": {"on_each_member's_sign": {"agree": 2, "disagree": 0}, "on_each_pair's_order": {"agree": 1, "disagree": 0}, "mean_difference": -0.04, "mean_absolute_difference_as_percent_of_the_mean_size": 6.5, "mean_absolute_difference_in_changes_between_members_as_percent_of_their_mean_size": 28.6}, "rev-vdW-DF2 against r²SCAN+rVV10": {"on_each_member's_sign": {"agree": 2, "disagree": 0}, "on_each_pair's_order": {"agree": 1, "disagree": 0}, "mean_difference": -0.055, "mean_absolute_difference_as_percent_of_the_mean_size": 8.9, "mean_absolute_difference_in_changes_between_members_as_percent_of_their_mean_size": 14.3}, "RPBE against r²SCAN+rVV10": {"on_each_member's_sign": {"agree": 2, "disagree": 0}, "on_each_pair's_order": {"agree": 1, "disagree": 0}, "mean_difference": 0.3, "mean_absolute_difference_as_percent_of_the_mean_size": 48.8, "mean_absolute_difference_in_changes_between_members_as_percent_of_their_mean_size": 28.6}}}, {"quantity": "the saddle's energy from the gas, in eV", "methods_and_checks": ["Plane-wave PAW DFT on slabs in the DFT code, with no zero-point terms. A learned potential proposed the structures, r²SCAN+rVV10 converged them, and any other method is a single point on those. This sort of step missed our check against measurements. Against 4 measured apparent activation energies, of silanes with silica's OH and of water with Al–CH₃, with zero-point terms added, r²SCAN+rVV10 was off by 0.27 eV on average (31% of their mean size), and too low in 2. On the same structures the error was 0.26 eV (30%) in HSE06-D3(BJ), 0.28 eV (33%) in rev-vdW-DF2, 0.48 eV (56%) in RPBE. Of 5 differences over 0.3 eV between those cases, r²SCAN+rVV10 had the right sign in 3, and was off by 0.45 eV (55%) on average. One reference was measured in supercritical CO₂, and one is our slope through two measured rates. No barrier of a metal precursor, or on a nitride, was checked. As a rough test of energies, one molecule's ligand exchanges in r²SCAN+rVV10 released this share of a whole cycle's measured heat, which includes the film's condensation: 72% for Al₂O₃. RPBE has no dispersion term, so can put a state that dispersion binds, as it does a large adsorbed molecule, far too high. The methods' agreement is therefore also counted without it. A value “on a cluster” is a hybrid's on the slab, corrected to the named method on a cluster that is cut from it, and so isn't independent of that hybrid's."], "members": [{"member": "VCl₄", "r²SCAN+rVV10": -0.02, "HSE06-D3(BJ)": -0.1, "rev-vdW-DF2": 0.09, "RPBE": 0.94, "ωB97M-V on a cluster": -0.02}, {"member": "VOCl₃", "r²SCAN+rVV10": 0.05, "HSE06-D3(BJ)": -0.03, "rev-vdW-DF2": 0.15, "RPBE": 0.89, "ωB97M-V": 0.13}], "agreement": {"margin": 0.03, "all methods but RPBE and ωB97M-V on a cluster": {"on_each_member's_sign": {"agree": 0, "disagree": 1, "too_close_to_tell": 1}, "on_each_pair's_order": {"agree": 1, "disagree": 0}}, "all methods": {"on_each_member's_sign": {"agree": 0, "disagree": 1, "too_close_to_tell": 1}, "on_each_pair's_order": {"agree": 0, "disagree": 1}}, "HSE06-D3(BJ) against r²SCAN+rVV10": {"on_each_member's_sign": {"agree": 0, "disagree": 0, "too_close_to_tell": 2}, "on_each_pair's_order": {"agree": 1, "disagree": 0}, "mean_difference": -0.08, "mean_absolute_difference_as_percent_of_the_mean_size": 228.6, "mean_absolute_difference_in_changes_between_members_as_percent_of_their_mean_size": 0.0}, "rev-vdW-DF2 against r²SCAN+rVV10": {"on_each_member's_sign": {"agree": 1, "disagree": 0, "too_close_to_tell": 1}, "on_each_pair's_order": {"agree": 1, "disagree": 0}, "mean_difference": 0.105, "mean_absolute_difference_as_percent_of_the_mean_size": 300.0, "mean_absolute_difference_in_changes_between_members_as_percent_of_their_mean_size": 14.3}, "RPBE against r²SCAN+rVV10": {"on_each_member's_sign": {"agree": 1, "disagree": 0, "too_close_to_tell": 1}, "on_each_pair's_order": {"agree": 0, "disagree": 1}, "mean_difference": 0.9, "mean_absolute_difference_as_percent_of_the_mean_size": 2571.4, "mean_absolute_difference_in_changes_between_members_as_percent_of_their_mean_size": 171.4}}}, {"quantity": "the adsorption energy, in eV", "methods_and_checks": ["Plane-wave PAW DFT on slabs in the DFT code, with no zero-point terms. A learned potential proposed the structures, r²SCAN+rVV10 converged them, and any other method is a single point on those. This sort of step missed our check against measurements. Against 4 measured apparent activation energies, of silanes with silica's OH and of water with Al–CH₃, with zero-point terms added, r²SCAN+rVV10 was off by 0.27 eV on average (31% of their mean size), and too low in 2. On the same structures the error was 0.26 eV (30%) in HSE06-D3(BJ), 0.28 eV (33%) in rev-vdW-DF2, 0.48 eV (56%) in RPBE. Of 5 differences over 0.3 eV between those cases, r²SCAN+rVV10 had the right sign in 3, and was off by 0.45 eV (55%) on average. One reference was measured in supercritical CO₂, and one is our slope through two measured rates. No barrier of a metal precursor, or on a nitride, was checked. As a rough test of energies, one molecule's ligand exchanges in r²SCAN+rVV10 released this share of a whole cycle's measured heat, which includes the film's condensation: 72% for Al₂O₃. RPBE has no dispersion term, so can put a state that dispersion binds, as it does a large adsorbed molecule, far too high. The methods' agreement is therefore also counted without it. A value “on a cluster” is a hybrid's on the slab, corrected to the named method on a cluster that is cut from it, and so isn't independent of that hybrid's."], "members": [{"member": "VCl₄", "r²SCAN+rVV10": -0.65, "HSE06-D3(BJ)": -0.72, "rev-vdW-DF2": -0.51, "RPBE": 0.24, "ωB97M-V on a cluster": -0.75}, {"member": "VOCl₃", "r²SCAN+rVV10": -0.52, "HSE06-D3(BJ)": -0.56, "rev-vdW-DF2": -0.37, "RPBE": 0.43, "ωB97M-V": -0.48}], "agreement": {"margin": 0.03, "all methods but RPBE and ωB97M-V on a cluster": {"on_each_member's_sign": {"agree": 2, "disagree": 0}, "on_each_pair's_order": {"agree": 1, "disagree": 0}}, "all methods": {"on_each_member's_sign": {"agree": 0, "disagree": 2}, "on_each_pair's_order": {"agree": 1, "disagree": 0}}, "HSE06-D3(BJ) against r²SCAN+rVV10": {"on_each_member's_sign": {"agree": 2, "disagree": 0}, "on_each_pair's_order": {"agree": 1, "disagree": 0}, "mean_difference": -0.055, "mean_absolute_difference_as_percent_of_the_mean_size": 9.4, "mean_absolute_difference_in_changes_between_members_as_percent_of_their_mean_size": 23.1}, "rev-vdW-DF2 against r²SCAN+rVV10": {"on_each_member's_sign": {"agree": 2, "disagree": 0}, "on_each_pair's_order": {"agree": 1, "disagree": 0}, "mean_difference": 0.145, "mean_absolute_difference_as_percent_of_the_mean_size": 24.8, "mean_absolute_difference_in_changes_between_members_as_percent_of_their_mean_size": 7.7}, "RPBE against r²SCAN+rVV10": {"on_each_member's_sign": {"agree": 0, "disagree": 2}, "on_each_pair's_order": {"agree": 1, "disagree": 0}, "mean_difference": 0.92, "mean_absolute_difference_as_percent_of_the_mean_size": 157.3, "mean_absolute_difference_in_changes_between_members_as_percent_of_their_mean_size": 46.2}}}, {"quantity": "the reaction energy, in eV", "methods_and_checks": ["Plane-wave PAW DFT on slabs in the DFT code, with no zero-point terms. A learned potential proposed the structures, r²SCAN+rVV10 converged them, and any other method is a single point on those. This sort of step missed our check against measurements. Against 4 measured apparent activation energies, of silanes with silica's OH and of water with Al–CH₃, with zero-point terms added, r²SCAN+rVV10 was off by 0.27 eV on average (31% of their mean size), and too low in 2. On the same structures the error was 0.26 eV (30%) in HSE06-D3(BJ), 0.28 eV (33%) in rev-vdW-DF2, 0.48 eV (56%) in RPBE. Of 5 differences over 0.3 eV between those cases, r²SCAN+rVV10 had the right sign in 3, and was off by 0.45 eV (55%) on average. One reference was measured in supercritical CO₂, and one is our slope through two measured rates. No barrier of a metal precursor, or on a nitride, was checked. As a rough test of energies, one molecule's ligand exchanges in r²SCAN+rVV10 released this share of a whole cycle's measured heat, which includes the film's condensation: 72% for Al₂O₃. RPBE has no dispersion term, so can put a state that dispersion binds, as it does a large adsorbed molecule, far too high. The methods' agreement is therefore also counted without it. A value “on a cluster” is a hybrid's on the slab, corrected to the named method on a cluster that is cut from it, and so isn't independent of that hybrid's."], "members": [{"member": "VCl₄", "note": "In RPBE another of its products lies lower.", "r²SCAN+rVV10": -0.23, "HSE06-D3(BJ)": -0.33, "rev-vdW-DF2": -0.1, "RPBE": 0.5}, {"member": "VOCl₃", "r²SCAN+rVV10": -0.22, "HSE06-D3(BJ)": -0.31, "rev-vdW-DF2": -0.17, "RPBE": 0.09, "ωB97M-V": -0.25}], "agreement": {"margin": 0.03, "all methods but RPBE": {"on_each_member's_sign": {"agree": 2, "disagree": 0}, "on_each_pair's_order": {"agree": 0, "disagree": 0, "too_close_to_tell": 1}}, "all methods": {"on_each_member's_sign": {"agree": 0, "disagree": 2}, "on_each_pair's_order": {"agree": 0, "disagree": 0, "too_close_to_tell": 1}}, "HSE06-D3(BJ) against r²SCAN+rVV10": {"on_each_member's_sign": {"agree": 2, "disagree": 0}, "on_each_pair's_order": {"agree": 0, "disagree": 0, "too_close_to_tell": 1}, "mean_difference": -0.095, "mean_absolute_difference_as_percent_of_the_mean_size": 42.2, "mean_absolute_difference_in_changes_between_members_as_percent_of_their_mean_size": null}, "rev-vdW-DF2 against r²SCAN+rVV10": {"on_each_member's_sign": {"agree": 2, "disagree": 0}, "on_each_pair's_order": {"agree": 0, "disagree": 0, "too_close_to_tell": 1}, "mean_difference": 0.09, "mean_absolute_difference_as_percent_of_the_mean_size": 40.0, "mean_absolute_difference_in_changes_between_members_as_percent_of_their_mean_size": null}, "RPBE against r²SCAN+rVV10": {"on_each_member's_sign": {"agree": 0, "disagree": 2}, "on_each_pair's_order": {"agree": 0, "disagree": 0, "too_close_to_tell": 1}, "mean_difference": 0.52, "mean_absolute_difference_as_percent_of_the_mean_size": 231.1, "mean_absolute_difference_in_changes_between_members_as_percent_of_their_mean_size": null}}}]}